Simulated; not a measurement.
{"formula": "Cu2As2O7", "space_group": "C2/m", "property": "electronic permittivity and Born charges", "method": {"name": "HSE06 perturbation theory, with the ions held, on the structure from r²SCAN, in its magnetic order", "program": "dft", "known_error": "In our tests of HSE06 on 15 magnetic insulators, beside four in which it gave no value or didn't finish, the electronic permittivity was typically 6% from the measured one, and no crystal's mean error was much over 10%, except in two compounds of Eu, whose values were 20 and 51% too high."}, "notes": ["The indices and the reflectance, at normal incidence, hold well below the gap and above the vibrations, and the polarisability is by Clausius and Mossotti's relation. A single permittivity is a mean over directions, and the single index and the reflectance follow from the mean electronic permittivity. The principal indices are listed lowest first, and the birefringence is their spread.", "Tensors have x along a and y in the plane of a and b, and a Born tensor is that of the atom at its site's listed position, with a row for each direction of the field. An element's sites are numbered in the structure's order.", "The remaining notes are on the crystal's structure and ground state.", "A real form can lie above another if it is made at high pressure or temperature. DFT can also misrank two forms, as r²SCAN puts rutile above anatase, and hcp Co above bcc.", "r²SCAN can choose the wrong magnetic order, or give one to a crystal that really has none."], "caution": "Some of these results are doubtful; see the notes after them.", "values": {"electronic_permittivity": 3.43, "refractive_index": 1.85, "principal_refractive_indices": [1.757, 1.887, 1.904], "birefringence": 0.147, "reflectance_below_the_gap": 0.089, "electronic_polarisability_Å3_per_formula_unit": 14.5, "electronic_permittivity_tensor": [[3.18, 0, 0.19], [0, 3.63, 0], [0.19, 0, 3.47]], "born_charges_e": [{"site": "Cu", "mean": 2.26, "tensor": [[1.86, 0, 0.29], [0, 2.69, 0], [0.4, 0, 2.23]]}, {"site": "As", "mean": 3.97, "tensor": [[4.16, 0, 0.08], [0, 3.73, 0], [-0.17, 0, 4.02]]}, {"site": "O1", "mean": -2.13, "tensor": [[-4.06, 0, 0.84], [0, -1.02, 0], [0.82, 0, -1.3]]}, {"site": "O2", "mean": -1.85, "tensor": [[-1.37, 0, -0.67], [0, -1.76, 0], [-0.54, 0, -2.43]]}, {"site": "O3", "mean": -1.66, "tensor": [[-1.31, 0.07, -0.06], [0.1, -2.08, 0.63], [-0.05, 0.69, -1.59]]}]}, "structure": {"cell": {"a": 7.231, "b": 8.247, "c": 4.89, "beta": 111.35}, "sites": [["Cu", "4g", 0, 0.3136, 0], ["As", "4i", 0.2061, 0, 0.4049], ["O", "2c", 0, 0, 0.5], ["O", "4i", 0.3982, 0, 0.7334], ["O", "8j", 0.2072, 0.1676, 0.2158]], "relaxed_in": "r²SCAN", "starting_structure": "a measured one from the Crystallography Open Database"}, "ground_state": {"method": "r²SCAN", "program": "dft", "energy_above_hull_meV_per_atom": 12, "magnetic_order": "antiferromagnetic"}, "notes_on_the_results": {"notes": ["Where the gap without exact exchange is narrow or closed, as it is here, HSE06's electronic permittivity can be far off.", "The structure's stability wasn't tested in HSE06. In r²SCAN a vibration at Γ is imaginary, at 77i cm⁻¹.", "The remaining notes are on the crystal's structure and ground state.", "Another structure of this formula, a measured one (COD 4505377) in space group C2/c, lies 10 meV per atom below the crystal.", "Without a U, the gap in r²SCAN of a compound with moments on an open d shell can be several times too narrow."]}, "run_times": {"this_property": ["HSE06 single point (22 atoms, 20 k-points, spin-polarised): 43 s on 16 vCPUs (AMD EPYC).", "HSE06 DFPT permittivity and Born charges with their ground state (22 atoms, 20 k-points, further k-points of its own for the field's response, spin-polarised): 3.2 min on 32 vCPUs (AMD EPYC).", "Together these used 1.9 vCPU-hours."]}}